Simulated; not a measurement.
{"formula": "C17H15N3O4S", "space_group": "P-1", "property": "point defect", "of": {"defect": "Cl on O's site", "site": ["O", "2i", 0.4779, 0.5575, 0.7422]}, "method": {"name": "r²SCAN+rVV10 supercell at one k-point, searched from several starting structures in PBEsol, relaxed in VASP, given its energies by single points in our DFT code, corrected for its size, and set against HSE06's band edges", "program": "VASP 6.6.1 for the supercells' structures, with our DFT code for their energies, our DFT code for the band edges and the permittivity, and pydefect 0.10.1 for the correction", "known_error": "Twenty donors' levels were 0.15 eV from measured ones on average, but the seven deeper than 0.1 eV were 0.4 off and the worst 1.4; formation energies were 0.5 eV off for Schottky and Frenkel pairs, nearly all in halides, and a like calculation of neutral oxygen vacancies was 0.8 eV off. All those tests but the oxygen vacancies' had VASP's energies for the supercells, and not our DFT code's. The cells weren't relaxed again in our DFT code, which would usually change the energies only slightly. A capture's relaxation and emission peak are more sensitive to that."}, "notes": ["Charges from +1 to −1 were calculated, in a supercell of 160 atoms whose images lie 9.9 Å apart. There, at one mean-value k-point, away from Γ, VASP relaxed twelve defect structures with PBEsol, and then, with r²SCAN+rVV10, the best at each charge that the defect held. A relaxation stops, often at its first step in the second functional, once it is predicted to gain under 4 meV more in the first or 8 meV in the second, and that gain is counted. One that runs out of steps may have up to 50 meV left. The size correction (after Kumagai and Oba) uses a static permittivity of 2.9 to 4.4 by axis. Of three sites it is on the one that is lowest at a charge of +1, by 0.09 and 1.21 eV in PBEsol. Its other charges were started only there, and on another site its levels may differ. Of the four sites that O has, only three were calculated.", "The remaining notes are on the crystal's structure and ground state.", "In a crystal of molecules, the gap in r²SCAN+rVV10 was typically 35 to 45% narrower than by G₀W₀ in our tests."], "caution": "Some of these results are doubtful; see the notes after them.", "structure": {"cell": {"a": 7.159, "b": 9.186, "c": 12.96, "alpha": 67.66, "beta": 85.75, "gamma": 73.79}, "sites": [["C", "2i", 0.0143, 0.2734, 0.2995], ["C", "2i", 0.0929, 0.1124, 0.3527], ["C", "2i", 0.0783, 0.6198, 0.643], ["C", "2i", 0.185, 0, 0.2951], ["C", "2i", 0.2084, 0.3857, 0.6145], ["C", "2i", 0.2077, 0.7996, 0.9095], ["C", "2i", 0.2216, 0.5253, 0.5205], ["C", "2i", 0.2678, 0.3507, 0.9862], ["C", "2i", 0.2791, 0.2278, 0.6157], ["C", "2i", 0.2791, 0.288, 0.9029], ["C", "2i", 0.3124, 0.5082, 0.4256], ["C", "2i", 0.3692, 0.2118, 0.521], ["C", "2i", 0.3862, 0.3494, 0.4293], ["C", "2i", 0.3794, 0.8345, 0.058], ["C", "2i", 0.3865, 0.7719, 0.9745], ["C", "2i", 0.4346, 0.3198, 0.0474], ["C", "2i", 0.4548, 0.1936, 0.8809], ["H", "2i", 0.0911, 0.0599, 0.4432], ["H", "2i", 0.0224, 0.3278, 0.2099], ["H", "2i", 0.1035, 0.9101, 0.3084], ["H", "2i", 0.0794, 0.872, 0.9357], ["H", "2i", 0.1303, 0.4222, 1.0033], ["H", "2i", 0.1931, 0.0658, 0.2056], ["H", "2i", 0.2243, 0.8611, 0.8202], ["H", "2i", 0.185, 0.682, 0.9205], ["H", "2i", 0.2649, 0.121, 0.686], ["H", "2i", 0.3314, 0.9297, 0.3307], ["H", "2i", 0.2413, 0.9056, 0.0756], ["H", "2i", 0.3274, 0.6122, 0.3528], ["H", "2i", 0.4274, 0.0916, 0.5186], ["H", "2i", 0.427, 0.3693, 0.1118], ["H", "2i", 0.4622, 0.1426, 0.8173], ["O", "2i", 0.0534, 0.183, 0.8153], ["O", "2i", 0.0922, 0.57, 0.1395], ["O", "2i", 0.4582, 0.8161, 0.6654], ["O", "2i", 0.4779, 0.5575, 0.7422], ["N", "2i", 0.1145, 0.4475, 0.6928], ["N", "2i", 0.1403, 0.6659, 0.541], ["N", "2i", 0.49, 0.3236, 0.3341], ["S", "2i", 0.0689, 0.3296, 0.8248]], "relaxed_in": "r²SCAN+rVV10", "starting_structure": "a measured one from the Crystallography Open Database"}, "values": {"host_band_gap_eV": 2.93, "stable_charges": [1, 0, -1], "transition_levels": [{"charges": "+1/0", "above_valence_band_eV": 0.54, "below_conduction_band_eV": 2.39}, {"charges": "0/-1", "above_valence_band_eV": 2.51, "below_conduction_band_eV": 0.42}], "formation_energy_with_fermi_level_at_valence_band_top_eV": {"+1": 0.81, "0": 1.36, "-1": 3.87}, "formation_energy_with_fermi_level_in_mid_gap_eV": 1.36, "growth_for_these_energies": {"chemical_potentials_from_elements_at_0_K_eV": {"Cl": -2.21, "O": -2.43}, "in_equilibrium_with": ["the phases into which the crystal would decompose, in its place", "elemental C", "solid H₂O from the Materials Project", "solid (NH₄)₂S₅ from the Materials Project", "solid (NH₄)₂S from OQMD", "solid (NH₄)₂CO₃·H₂O from OQMD", "solid NH₄Cl from the Materials Project"]}, "unpaired_electrons": {"+1": 0, "0": 1, "-1": 0}, "capture_of_a_carrier": {"charge_before": 1, "captures": "electron", "zero_phonon_line_eV": 2.39, "relaxation_energy_eV": 0.27, "mean_phonon_energy_meV": 113, "huang_rhys_factor": null, "classical_barrier_to_nonradiative_capture_eV": null, "emission_peak_if_radiative_eV": 2.12, "emission_width_at_300_K_eV": 0.42}}, "ground_state": {"method": "r²SCAN+rVV10", "program": "our DFT code", "energy_above_hull_meV_per_atom": 319, "magnetic_order": "none"}, "notes_on_the_results": {"notes": ["Aligned by the mean electrostatic potential, HSE06's valence-band top lies 0.32 eV below r²SCAN+rVV10's, and its conduction-band bottom 0.43 eV above r²SCAN+rVV10's, whose gap is 2.18 eV with the supercell's settings. Unless it is said below, a deep level stays put while those edges move, so its depth changes by that edge's shift.", "The formation energies and levels are from single points in our DFT code with r²SCAN+rVV10, at the same k-point, on the structures that VASP relaxed: the perfect cell's and the defect's at charges of +1, 0 and −1. The elements' energies are our DFT code's too, as the chemical potentials are. The structures, the spins, the orbitals that decide which states count and the relaxation that follows a capture are VASP's. So are r²SCAN's own gap and band edges above, and the energy by which the perfect crystal traps a carrier, which therefore compares only roughly with the energies here.", "At a charge of +1, it has 1 N at 1.75 Å, where O had 1 N at 1.23 Å, and lies 0.4 Å off the site. At a charge of 0, with one unpaired electron and 60% of the atoms' spin on one N and one O, it has 1 N at 1.78 Å, where O had 1 N at 1.23 Å. At a charge of −1, it has 1 N at 2.30 Å and 2 H at 2.55 Å, where O had 1 N at 1.23 Å and 2 H at 2.43 Å, and lies 0.4 Å off the site, and one N atom has moved 0.9 Å away from the defect's site.", "By these energies the crystal can't form from H₂, N₂ and O₂ at 1000 K and 1 bar (−0.71 eV for H, −1.03 eV for N and −1.10 eV for O), so, of the growths that its competing phases allow, the one that needs the least of those gases is taken, whether or not it is the best. These energies put the crystal 319 meV per atom above its competing phases of other formulas, so it is taken as level with them, which narrows the chemical potentials' range or fixes them.", "At a charge of +1 the defect can capture an electron from the conduction-band bottom, which frees 2.39 eV. The atoms then move, by 2.6 amu^½ Å in mass-weighted distance, and give 0.27 eV to phonons, so the emission peaks at 2.12 eV. Of that relaxation, 0.06 eV is the correction for the cell's size, mostly for the ions' polarisation beyond it. The motion and its forces are only those within the cell. By the forces that set off that motion, the phonons' mean energy is 113 meV. That makes the band 0.41 eV wide at half its height in the cold, and 0.42 eV at 300 K. The classical barrier to capture and the Huang–Rhys factor are too sensitive to the small forces that were left on the initial structure to be given. Any error in HSE06's gap passes into these energies. Stiff modes rule the phonons' mean energy, and far softer ones the atoms' motion, so a Huang–Rhys factor made from that energy couldn't be trusted. The electron is taken from its band's edge, though by this method it first traps itself in this crystal, by perhaps 0.18 eV, which would lower the zero-phonon line by as much. In our tests in GaN, this method's emission peaks were 0.15 to 0.9 eV too low.", "No growth is in equilibrium with so unstable a crystal. Its own atoms' chemical potentials are on average 0.32 eV higher than those that are used, and one element's may be many times that, which would shift the formation energies, but not the levels. The supercell's shape and volume were held, and the strain around this Cl reaches its images, so the formation energies may be too high or too low.", "The level (0/−1) lies inside r²SCAN's own conduction band, and would leave the gap if it moved with that edge to HSE06's. Only the nearest neighbours are listed, so longer bonds may be left out. HSE06 often makes so wide a gap too narrow, by a few tenths of an eV or, in the widest, by over 2 eV, so levels may lie further from one edge or both than is given, and one just inside the true gap may be missed. The edges' error also passes into the formation energies of charged states, and of those with a shallow or localised carrier.", "The remaining notes are on the crystal's structure and ground state.", "Its volume ends 9% smaller than in the measured structure from which it began. The calculation leaves out thermal and zero-point expansion."]}, "run_times": {"this_property": ["Our DFT code, r²SCAN single point, 2 runs (80 atoms): 23 s (18 k-points) and 38 s (64 k-points) on 16 vCPUs (Intel Xeon).", "Our DFT code, r²SCAN single point with band energies, 4 runs (80 atoms): from 25 s (24 k-points, bands at 4 k-points) to 46 s (18 k-points, bands at 15 k-points) on 16 vCPUs (Intel Xeon), summing to 2.5 min.", "Our DFT code, HSE06 single point with band energies (80 atoms, 12 k-points, bands at 2 k-points): 5.9 min on 32 vCPUs (Intel Xeon).", "Our DFT code, r²SCAN DFPT Γ-point phonons, permittivity and Born charges with their ground state (80 atoms, 24 k-points, further k-points of its own for the field's response): 11 min on 16 vCPUs (Intel Xeon).", "pydefect, finite-size charge corrections, 12 runs: 2 to 4 s each on 4 vCPUs, summing to 31 s.", "Our DFT code, r²SCAN+rVV10 single point, 4 runs (160 atoms, 1 k-point): from 66 s (charged cell) to 2.7 min (spin-polarised) on 4 vCPUs (Intel Xeon), summing to 6.3 min.", "Our DFT code, r²SCAN+rVV10 single point with band energies (80 atoms, 24 k-points, bands at 4 k-points): 2.4 min on 4 vCPUs (Intel Xeon).", "Its runs, timed or not, include those on the perfect crystal, and any on an element, but not those behind its hull of competing phases."]}}